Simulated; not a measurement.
{"formula": "C18H6Ca3O12", "space_group": "R-3", "property": "electric field gradients and quadrupole couplings", "method": {"name": "r²SCAN+rVV10", "program": "dft", "known_error": "In our tests on 74 crystals, 83 quadrupole couplings of various elements lay typically 10% from the measured ones, and within 25% four times in five, though small ones can be far off."}, "notes": ["The gradients are for atoms at rest. Vzz is the tensor's principal value of largest size. A coupling is the size of eQVzz/h, for the isotope's tabulated quadrupole moment Q (Stone, IAEA, INDC(NDS)-0833, 2021). A site's number counts its element's sites in the structure's order.", "Our tests had no ²H. Where water or a CH₃, NH₃ or NH₄ group turns, a measured coupling is an average, and can be far smaller.", "The remaining notes are on the crystal's structure and ground state.", "The gap in r²SCAN+rVV10 is typically 20 to 30% too narrow, by our tests."], "structure": {"cell": {"a": 8.981, "c": 18.837}, "sites": [["Ca", "3a", 0, 0, 0], ["Ca", "6c", 0, 0, 0.1757], ["H", "18f", 0.0162, 0.2832, 0.4117], ["C", "18f", 0.0037, 0.3559, 0.2471], ["C", "18f", 0.009, 0.1591, 0.409], ["C", "18f", 0.0091, 0.1597, 0.5906], ["O", "18f", 0.0005, 0.2182, 0.234], ["O", "18f", 0.0367, 0.8338, 0.0832]], "relaxed_in": "r²SCAN+rVV10", "starting_structure": "a measured one from the Crystallography Open Database"}, "values": {"sites": {"Ca1": {"Vzz_1e21_V_per_m2": -2.38, "asymmetry": 0.0, "isotope": "43Ca", "quadrupole_coupling_size_MHz": 2.34, "highest_NQR_line_MHz": 0.502}, "Ca2": {"Vzz_1e21_V_per_m2": 0.68, "asymmetry": 0.0, "isotope": "43Ca", "quadrupole_coupling_size_MHz": 0.668, "highest_NQR_line_MHz": 0.143}, "H": {"Vzz_1e21_V_per_m2": 2.81, "asymmetry": 0.01, "isotope": "2H", "quadrupole_coupling_size_MHz": 0.194, "highest_NQR_line_MHz": 0.146}, "C1": {"Vzz_1e21_V_per_m2": 3.98, "asymmetry": 0.4}, "C2": {"Vzz_1e21_V_per_m2": 3.96, "asymmetry": 0.04}, "C3": {"Vzz_1e21_V_per_m2": 2.26, "asymmetry": 0.49}, "O1": {"Vzz_1e21_V_per_m2": -13.7, "asymmetry": 0.43, "Vzz_axis": "at right angles to c", "isotope": "17O", "quadrupole_coupling_size_MHz": 8.47, "highest_NQR_line_MHz": 2.46}, "O2": {"Vzz_1e21_V_per_m2": -13.2, "asymmetry": 0.68, "Vzz_axis": "at 88° to its shortest bond (to C)", "isotope": "17O", "quadrupole_coupling_size_MHz": 8.16, "highest_NQR_line_MHz": 2.28}}}, "ground_state": {"method": "r²SCAN+rVV10", "program": "dft", "energy_above_hull_meV_per_atom": 171, "magnetic_order": "none"}, "notes_on_the_results": {"notes": ["By Löwdin's projections, O1's p orbital along the axis of Vzz holds 1.83 electrons, and the two across it 1.51 each on average; O2's p orbital along the axis of Vzz holds 1.84 electrons, and the two across it 1.52 each on average. These counts move charge from anions to cations, so they compare only between sites with like neighbours, and to about 0.03 electron. In our tests such counts followed large changes of a gradient, but not always those of about 10%."]}, "run_times": {"this_property": ["r²SCAN+rVV10 single point with electric field gradients (39 atoms, 98 k-points): 13 s on 16 vCPUs (AMD EPYC).", "r²SCAN+rVV10 single point (39 atoms, 98 k-points): 21 s on 16 vCPUs (AMD EPYC).", "Together these used 9.1 vCPU-minutes."]}}